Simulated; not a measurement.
{"formula": "Cr2(NH3)6(NH2)3I3", "space_group": "P6_3/mmc", "property": "refractive index and optical absorption", "method": {"name": "r²SCAN+rVV10 by independent particles, moved to HSE06's gap, without excitons, local fields, phonons or spin–orbit coupling", "program": "dft", "known_error": "We have no test on magnets, and in our tests on 54 other crystals with direct gaps over 1.2 eV, it missed the refractive index measured below the gap by 3% on average."}, "notes": ["In a magnet one shift for all transitions is crude, and those within an ion's own shell, which colour many such crystals, are missing. If p, d or f levels of I form a band edge, spin–orbit coupling mixes them, which can brighten a weak or forbidden transition, though not one that parity forbids, and can shrink the spread between polarisations.", "The onsets share the error of HSE06's gap. In our tests on 44 magnetic insulators of 3d metals, HSE06 missed the measured gap, mostly an edge of absorption, by 0.7 eV on average, and was usually too wide.", "The remaining notes are on the crystal's structure and ground state.", "Without a U, the gap in r²SCAN+rVV10 of a compound with moments on an open d shell can be several times too narrow.", "r²SCAN+rVV10 can choose the wrong magnetic order, or give one to a crystal that really has none."], "caution": "Some of these results are doubtful; see the notes after them.", "structure": {"cell": {"a": 7.588, "c": 17.328}, "sites": [["Cr", "4f", "1/3", "2/3", 0.1743], ["N", "6h", 0.4501, 0.9002, 0.25], ["N", "12k", 0.2042, 0.4084, 0.1015], ["H", "12j", 0.0083, 0.3959, 0.25], ["H", "12k", 0.2227, 0.4454, 0.0442], ["H", "24l", 0.0521, 0.3214, 0.1119], ["I", "2b", 0, 0, 0.25], ["I", "4f", "1/3", "2/3", 0.5932]], "relaxed_in": "r²SCAN+rVV10", "starting_structure": "a calculated one from the Materials Project"}, "values": {"refractive_index_at_long_wavelengths": 1.73, "electronic_permittivity": 2.99, "refractive_index_at_589_nm": 1.76, "refractive_index_at_589_nm_by_polarisation": {"across c": 1.75, "along c": 1.78}, "birefringence_at_long_wavelengths": 0.025, "birefringence_at_589_nm": 0.029, "abbe_number": 32, "onset_of_direct_absorption_at_1_per_μm_eV": 4.91, "onset_above_band_gap_eV": 0.14, "onset_of_direct_absorption_at_10_per_μm_eV": 5.33, "direct_absorption_at_589_nm_per_μm": 0, "efficiency_of_an_ideal_solar_cell_0.5_μm_thick_by_direct_absorption_percent": 0.0}, "ground_state": {"method": "r²SCAN+rVV10", "program": "dft", "energy_above_hull_meV_per_atom": 0, "magnetic_order": "antiferromagnetic"}, "notes_on_the_results": {"notes": ["Every transition is moved up by 1.20 eV, which makes the least direct gap 4.78 eV, as in HSE06. That is also its band gap.", "The transition across r²SCAN+rVV10's least direct gap, at Γ, is weak: its Kane energy 2|p|²/m is 0.08 eV, as a mean over polarisations (0.00 across c and 0.23 along c). The first transition at that point whose mean Kane energy is 1 eV or more lies 0.61 eV higher.", "Some polarisation reaches 1 per μm at 4.91 eV, but from 4.97 to 5.16 eV none does, and only at 5.17 eV do they all. By axis, it is first reached at 4.91 eV across c and 5.17 eV along c. In between, the strongest absorption falls back to 0.27 per μm, at 5.06 eV.", "Up to 12 eV, the mean ε₂, smoothed by 0.1 eV, has 5 peaks, of which the lowest in energy and the most prominent are 1.1 at 5.4 eV, 2.0 at 6.4 eV, 3.7 at 7.3 eV and 5.7 at 8.4 eV.", "A weaker band lies below the main absorption, and the onset at 1 per μm may be either's."]}, "run_times": {"this_property": ["HSE06 single point with band energies (76 atoms, 18 k-points, bands at 4 k-points, spin-polarised): 3.7 min on 32 vCPUs (Intel Xeon).", "r²SCAN+rVV10 single point with independent-particle optics (76 atoms, 75 k-points, 366 bands, k·p interpolation between the k-points, spin-polarised): 3.0 min on 16 vCPUs (AMD EPYC).", "r²SCAN+rVV10 single point with independent-particle optics (76 atoms, 75 k-points, 1 k-point for the optics, 140 empty bands, spin-polarised): 2.9 min on 16 vCPUs (Intel Xeon).", "Together these used 3.6 vCPU-hours."]}}